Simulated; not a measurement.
{"material": "amorphous Si₇₅Ba₂₅ oxynitride with 51% N", "nominal_atomic_percent": {"Ba": 10.44, "N": 29.7, "O": 28.54, "Si": 31.32}, "how_its_cells_were_made": "The learned potential PET-MAD-S 1.6 cooled 6 melts of about 101 atoms (starting temperature 3600 to 4300 K) at 78 to 95 K/ps, with its pressure corrected to DFT's, to 45% of their starting temperature, and then to 300 K in a few ps. VASP, in r²SCAN+rVV10 without spin, then relaxed each glass's atoms and volume at 0 K. Springs kept the hot anions from pairing. So fast a quench leaves more disorder than a real glass has, and the composition may really crystallise or unmix.", "cell": "Number 1 of 6. One cell's values scatter about the glass's.", "atoms_in_the_cell": {"Ba": 10, "N": 30, "O": 29, "Si": 32}, "structure": {"method": "A learned potential's quench, last relaxed in r²SCAN+rVV10 by our DFT code.", "cubic_cell_side_angstrom": 11.349, "positions_angstrom": {"Ba": [[9.28, 0.18, 9.25], [8.64, 10.12, 5.35], [2.73, 3.84, 4.46], [0.57, 8.47, 9.41], [3.3, 6.44, 8.09], [6.77, 4.88, 1.98], [9.12, 0.99, 2.13], [2.8, 0.35, 1.36], [5.99, 9.02, 10.54], [6.48, 6.52, 5.3]], "N": [[1.28, 2.14, 0.03], [4.51, 0.22, 4.41], [8.03, 4.82, 10.75], [5.01, 0.58, 10.85], [6.47, 10.56, 3.27], [6.12, 9.74, 5.92], [7.67, 6.66, 9.17], [9.71, 2.37, 11.04], [4.34, 8.72, 3.99], [5.2, 1.66, 2.07], [1.65, 2.51, 8.27], [2.53, 0.6, 6.41], [9.66, 5.29, 5.67], [1.52, 10.89, 8.47], [0.41, 5.52, 3.82], [0.48, 4.1, 9.93], [7.97, 10.05, 1.05], [11.24, 4.58, 0.93], [1.66, 6.5, 10.94], [7.42, 3.07, 9.11], [7.85, 8.18, 3.33], [4.46, 10.48, 8.33], [3.37, 9.1, 6.59], [8.89, 2.67, 5.95], [8.57, 7.73, 6.67], [10.4, 6.47, 10.19], [0.23, 3.11, 5.46], [4.68, 1.98, 8.38], [3.24, 3.87, 9.64], [10.31, 7.78, 4.39]], "O": [[7.29, 2.18, 0.39], [4.31, 5.81, 0.03], [10.03, 3.8, 3.26], [10.17, 8.63, 1.83], [6.38, 2.44, 6.49], [10.18, 3.83, 7.96], [5.87, 7.99, 7.8], [10.13, 0.76, 4.5], [9.48, 6.17, 2.34], [3.59, 8.12, 10.27], [0.13, 7.14, 6.32], [10.18, 9.72, 10.79], [5.56, 4.98, 9.22], [2.26, 1.48, 3.69], [6.68, 0.61, 8.6], [7.69, 4.84, 7.4], [7.08, 1.54, 4.11], [7.96, 9.38, 8.72], [4.95, 6.23, 3.12], [5.18, 3.4, 0.11], [5.74, 8.45, 1.73], [10.99, 1.01, 7.01], [2.15, 10.25, 4.39], [2.0, 7.61, 4.55], [8.39, 7.63, 0.16], [3.71, 4.06, 6.84], [3.27, 7.68, 1.58], [6.94, 4.12, 4.48], [1.24, 5.21, 7.57]], "Si": [[9.06, 4.16, 6.82], [5.76, 0.82, 3.36], [4.54, 7.69, 2.61], [5.65, 1.83, 0.47], [2.91, 8.91, 4.91], [2.82, 0.41, 4.73], [0.43, 4.03, 8.17], [10.45, 1.86, 5.62], [0.28, 5.62, 10.89], [3.44, 3.09, 8.06], [5.37, 10.06, 4.49], [7.24, 4.92, 9.07], [5.11, 9.35, 7.16], [8.78, 6.4, 10.47], [4.58, 4.5, 10.46], [7.67, 7.95, 8.07], [10.76, 4.34, 4.71], [11.18, 3.11, 11.31], [9.4, 7.71, 2.95], [1.23, 0.92, 7.51], [5.08, 0.51, 9.18], [0.49, 7.05, 4.68], [8.22, 3.09, 10.66], [7.09, 9.3, 2.3], [9.22, 9.05, 0.53], [1.84, 3.0, 10.06], [2.9, 10.57, 7.52], [3.14, 7.05, 0.04], [6.39, 2.17, 8.07], [9.84, 6.99, 5.95], [10.69, 5.08, 2.43], [7.32, 2.75, 5.2]]}}, "density": {"method": "The volume that VASP's r²SCAN+rVV10 gave after the learned potential's quench.", "known_error": "It was 4% from the measured density (root mean square) in 45 oxide glasses and dense films.", "g_per_cm3": 3.58}, "thermal_conductivity": {"method": "Calculated by the harmonic theory of Allen and Feldman, in r²SCAN+rVV10 without spin, by our plane-wave PAW DFT code. That relaxed the cell's atoms again at its volume, to 0.003 eV/Å, and found its force constants by perturbation theory, at 500 eV and Γ. They were interpolated to 4×4×4 wavevectors, with the long-ranged forces of the Born charges. A mode's diffusivity sums its couplings to the others by the heat flux, and we gave that sum's delta function a Gaussian's standard deviation of 1.5 meV, which is four spacings of the lower half of the modes. The modes have Bose–Einstein statistics, and the structure is frozen at every temperature. Anharmonicity, the long free paths of sound waves, any electrons' heat and a film's interfaces are left out.", "known_error": "It usually reads low, and it failed its check on films. For about 55 bulk oxide glasses at room temperature, it gave a median 0.8 of the measured value, and 0.65 to 1.1 for eight in ten. About a quarter of those were measured as diffusivities, which we multiplied by our own heat capacities. For 19 oxide and nitride films the median was 0.8 too, but that range was 0.5 to 1.6, and it predicted the changes between one laboratory's films no better than assuming none. In–Zn and In–Ga–Zn oxides read 0.45 to 0.75, and no oxide of Hf or Zr could be checked. Other temperatures are nearly unchecked, and the cold values can be much lower still, as Si₃N₄'s was at 100 K.", "at_300_k_w_per_m_k": 0.698, "along_x_y_and_z_at_300_k_w_per_m_k": [0.793, 0.587, 0.713], "by_temperature_w_per_m_k": {"100 K": 0.309, "150 K": 0.449, "200 K": 0.556, "250 K": 0.637, "300 K": 0.698, "400 K": 0.782, "500 K": 0.834, "600 K": 0.867}}, "dielectric_response": {"method": "Perturbation theory in r²SCAN+rVV10 by our DFT code, on a shifted 2×2×2 mesh, with the ions' part from the harmonic modes at Γ. One soft mode can dominate that part in a cell.", "known_error": "These weren't themselves checked against measurements. In 356 oxide cells both constants were a median 2% above those of a method in VASP, whose static constant erred by about 25% against measured oxides. That one was 1.6 to 1.8 times too high for five of nine films with much La or Zr, and only 0.4 to 0.6 of the four highest measured constants, those of Nb₂O₅, SrTa₂O₆, LaLuO₃ and a bismuth borate.", "electronic_dielectric_constant": 3.23, "static_dielectric_constant": 9.28, "mean_born_charges_e": {"Ba": 2.68, "N": -2.27, "O": -1.95, "Si": 3.06}}, "run_times": ["r²SCAN+rVV10 relaxation, perturbation theory with a field and Allen–Feldman sums in our DFT code (101 atoms): 454 s on 16 vCPUs (AMD EPYC)."]}